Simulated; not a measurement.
{"formula": "Ag2Al2TeS3", "space_group": "C2", "property": "second-order optical susceptibility", "method": {"name": "r²SCAN perturbation theory to third order, for the electrons at low frequency with the ions held", "program": "The DFT code for the response for the crystal's structure, with our own scripts for the figures over directions", "known_error": "In our tests on 17 crystals with gaps over 1.5 eV in r²SCAN, a main entry was typically 15% from the one measured with infrared light and at worst 3 times it, in NaNO₂, and small entries were far rougher."}, "notes": ["The response has local fields but no excitons, and keeps r²SCAN's own gap, which is about 2.1 eV on its k-mesh, though a mesh can miss the band edges.", "d is half of χ⁽²⁾, in Voigt's notation with x along a, y along b and z normal to both. Symmetry, and Kleinman's at low frequency, gives the entries that aren't listed, and all change sign in the inverted crystal.", "A powder's d is Kurtz and Perry's root mean square over orientations, which ignores phase matching. The largest d is a size, without its sign.", "The values leave out spin–orbit coupling.", "The remaining notes are on the crystal's structure and ground state.", "r²SCAN puts Cu's and Ag's filled d levels too high, so such a compound's gap is typically 0.6 to 1.1 eV too narrow, and can close."], "values": {"powder_d_pm_per_V": 9.95, "largest_d_with_pump_and_harmonic_polarised_alike_pm_per_V": 17.7, "light_polarised_for_that_d": "at θ = 47° from z and φ = 59° from x", "d_pm_per_V": {"d23": -9.82, "d14": -7.66, "d22": -6.64, "d16": -0.31}, "refractive_indices_for_light_polarised": {"at θ = 83° from z and φ = 0° from x": 2.384, "along b": 2.426, "at θ = 7° from z and φ = 180° from x": 2.475}, "miller_ratio_pm_per_V": 0.085}, "structure": {"cell": {"a": 12.043, "b": 5.796, "c": 6.028, "beta": 117.45}, "sites": [["Ag", "4c", 0.1412, 0, 0.8708], ["Al", "4c", 0.1313, 0.544, 0.3967], ["Te", "2a", 0, 0.3008, 0], ["S", "2b", 0, 0.7446, 0.5], ["S", "4c", 0.2496, 0.2874, 0.6989]], "relaxed_in": "r²SCAN", "starting_structure": "a calculated one from the Open Quantum Materials Database"}, "ground_state": {"method": "r²SCAN", "program": "dft", "energy_above_hull_meV_per_atom": 49, "magnetic_order": "none"}, "notes_on_the_results": {"notes": ["Miller's ratio is the powder's d over the cube of the mean linear susceptibility. The run bounds its own numerical error at 0.02 pm/V in an entry of d, which leaves out the errors of the cutoff and the PAW data.", "The structure was relaxed with older ones."]}, "run_times": {"this_property": ["r²SCAN DFPT Raman tensors and χ⁽²⁾ with their ground state (8 atoms, 4×4×4 k-mesh, further k-points of its own for the field's response): 3.9 min on 16 vCPUs (Intel Xeon)."]}}